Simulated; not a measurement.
{"formula": "ScZrCo2", "space_group": "Fm-3m", "property": "Bader charges", "method": {"name": "r²SCAN, with Bader's analysis of the density", "program": "our DFT code", "known_error": "In our tests on over 100 crystals, our DFT code's and VASP's mean charges of an element differed by 0.01 e in the median, and by about 0.3 e at most, in perchlorates, where our DFT code's match a calculation with all the electrons."}, "notes": ["A Bader charge is not an oxidation state: in a salt it's usually smaller, and in an alloy it also counts how the atoms share the space.", "Our own script averages the atoms' charges, and gives any maximum of the density on a bond between two like atoms of a non-metal or metalloid to those atoms.", "Electrons between the atoms, as in an electride, count as an atom's unless the density has a maximum there.", "The remaining notes are on the crystal's structure and ground state.", "r²SCAN can give a metal moments that are too large, or that the real one lacks, and can choose the wrong order."], "values": {"mean_charges_e": {"Sc": 1.47, "Zr": 1.32, "Co": -1.4}, "mean_basin_volumes_Å3": {"Sc": 10.5, "Zr": 14.6, "Co": 19.4}}, "structure": {"cell": {"a": 6.346}, "sites": [["Sc", "4a", 0, 0, 0], ["Zr", "4b", 0.5, 0.5, 0.5], ["Co", "8c", 0.25, 0.25, 0.25]], "relaxed_in": "r²SCAN", "starting_structure": "a calculated one from the Materials Project"}, "ground_state": {"method": "r²SCAN", "program": "our DFT code", "energy_above_hull_meV_per_atom": 0, "magnetic_order": "ferromagnetic"}, "run_times": {"this_property": ["Our DFT code, r²SCAN single point with Bader charges (4 atoms, 15×15×15 k-mesh, spin-polarised): 39 s on 4 vCPUs (AMD EPYC)."]}}